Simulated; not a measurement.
{"formula": "Rb3Bi2Br9", "space_group": "P2_1/c", "property": "refractive index and optical absorption", "method": {"name": "r²SCAN+rVV10 by independent particles, moved to HSE06's gap, without excitons, local fields, phonons or spin–orbit coupling", "program": "dft", "known_error": "In our tests on 54 crystals with direct gaps over 1.2 eV, it missed the refractive index measured below the gap by 3% on average, while Abbe numbers were about a quarter too high, and absorption near the edge was often only half the measured."}, "notes": ["If p, d or f levels of Bi form a band edge, spin–orbit coupling mixes them, which can shrink the spread between polarisations.", "The onsets share the error of HSE06's gap. In our tests on 56 compounds of Tl, Pb or Bi, HSE06 without spin–orbit coupling missed the measured gap by 0.5 eV on average, and was usually too wide.", "The remaining notes are on the crystal's structure and ground state.", "Without spin–orbit coupling, the gap in r²SCAN+rVV10 of a compound of Pb, Bi or Po can be far wider than the real one, as it is in PbTe and Bi₂Te₃.", "With spin–orbit coupling a gap in r²SCAN+rVV10 is usually too narrow, so it needn't be nearer the real one than the gap without."], "caution": "Some of these results are doubtful; see the notes after them.", "values": {"refractive_index_at_long_wavelengths": 2.02, "electronic_permittivity": 4.06, "refractive_index_at_589_nm": 2.12, "refractive_index_at_589_nm_by_polarisation": {"at 42° from c": 2.11, "at 41° from a": 2.12, "along b": 2.13}, "birefringence_at_long_wavelengths": 0.013, "birefringence_at_589_nm": 0.014, "abbe_number": 12, "onset_of_direct_absorption_at_1_per_μm_eV": 3.58, "onset_above_band_gap_eV": 0.03, "onset_of_direct_absorption_at_10_per_μm_eV": 3.87, "direct_absorption_at_589_nm_per_μm": 0, "efficiency_of_an_ideal_solar_cell_0.5_μm_thick_by_direct_absorption_percent": 0.9}, "structure": {"cell": {"a": 18.994, "b": 8.114, "c": 13.263, "beta": 91.36}, "sites": [["Rb", "4e", 0.0642, 0.0903, 0.31], ["Rb", "4e", 0.2607, 0.564, 0.4886], ["Rb", "4e", 0.4204, 0.078, 0.6537], ["Bi", "4e", 0.1583, 0.5142, 0.1565], ["Bi", "4e", 0.34, 0.0036, 0.323], ["Br", "4e", 0.0512, 0.1829, 0.5821], ["Br", "4e", 0.0928, 0.6915, 0.6172], ["Br", "4e", 0.1052, -0.0016, 0.8474], ["Br", "4e", 0.2112, 0.5281, 0.9465], ["Br", "4e", 0.2475, 0.2065, 0.185], ["Br", "4e", 0.2898, 0.6903, 0.2237], ["Br", "4e", 0.3899, 0.2146, 0.9149], ["Br", "4e", 0.4166, 0.6958, 0.9535], ["Br", "4e", 0.4415, 0.0031, 0.1794]], "relaxed_in": "r²SCAN+rVV10", "starting_structure": "a calculated one from the Materials Project"}, "ground_state": {"method": "r²SCAN+rVV10", "program": "dft", "energy_above_hull_meV_per_atom": 0, "magnetic_order": "none"}, "notes_on_the_results": {"notes": ["Every transition is moved up by 0.41 eV, which makes the least direct gap 3.56 eV, as in HSE06. That is also its band gap.", "The transition across r²SCAN+rVV10's least direct gap, at Γ, is allowed: its Kane energy 2|p|²/m is 1.49 eV, as a mean over polarisations.", "Some polarisation reaches 1 per μm at 3.56 eV, and at 3.79 eV all of them do, a spread of 0.24 eV. The first polarisation lies perpendicular to the bc plane and the last along b, 90° apart.", "Up to 11 eV, the mean ε₂, smoothed by 0.1 eV, has peaks of 5.7 at 4.2 eV, 6.9 at 5.3 eV and 4.3 at 8.8 eV.", "Spin–orbit coupling, which is left out, narrows the least direct gap by 0.96 eV, and may move the onsets by as much. The Abbe number would be lower, with the edge so near to blue light. A solar cell's efficiency could be far from this one.", "The remaining notes are on the crystal's structure and ground state.", "Learned potentials relaxed some other structures of this formula and put them higher, and DFT didn't calculate them, so one may still be lower.", "The ground state's band edges weren't searched for again with spin–orbit coupling, so its gap with that may be too wide."]}, "run_times": {"this_property": ["HSE06 single point with band energies (56 atoms, 4 k-points, bands at 1 k-point): 66 s on 32 vCPUs (Intel Xeon).", "r²SCAN+rVV10 single point with independent-particle optics (56 atoms, 12 k-points, 583 bands, k·p interpolation between the k-points): 3.4 min on 16 vCPUs (Intel Xeon).", "r²SCAN+rVV10 single point with independent-particle optics (56 atoms, 12 k-points, 1 k-point for the optics, 135 empty bands): 53 s on 16 vCPUs (AMD EPYC).", "Together these used 1.7 vCPU-hours."]}}